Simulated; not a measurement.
{"formula": "BaNb2O6", "space_group": "Pbam", "property": "point defect", "of": {"defect": "O vacancy", "site": ["O", "4g", 0.0925, 0.3483, 0]}, "method": {"name": "r²SCAN supercell at one k-point, searched from several starting structures in PBEsol, relaxed in VASP, given its energies by single points in our DFT code, corrected for its size, and set against HSE06's band edges", "program": "VASP 6.6.1 for the supercells' structures, with our DFT code for their energies, our DFT code for the band edges and the permittivity, and pydefect 0.10.1 for the correction", "known_error": "Seven anion vacancies' levels were 0.6 eV from measured ones on average; formation energies were 0.5 eV off for Schottky and Frenkel pairs, nearly all in halides, and a like calculation of neutral oxygen vacancies was 0.8 eV off. All those tests but the oxygen vacancies' had VASP's energies for the supercells, and not our DFT code's. The cells weren't relaxed again in our DFT code, which would usually change the energies only slightly."}, "notes": ["In such a compound of Nb, HSE06's gap may be too wide as well as too narrow, and the levels' depths err with it. The edges' error also passes into the formation energies of charged states, and of those with a shallow or localised carrier.", "The remaining notes are on the crystal's structure and ground state.", "A measured crystal that otherwise matches it is reported with a distortion to a lower symmetry, which the calculated one lacks.", "In a wide-gap oxide of Ti, V, Nb, Ta, Mo or W, the gap in r²SCAN is typically 0 to 15% below the measured edge of absorption, by our tests."], "caution": "Some of these results are doubtful; see the notes after them.", "values": {"host_band_gap_eV": 4.08, "stable_charges": [2, 1], "further_charges_may_be_stable": true, "transition_levels": [{"charges": "+2/+1", "above_valence_band_eV": null, "below_conduction_band_eV": null}], "formation_energy_with_fermi_level_at_valence_band_top_eV": {"+2": -5.54, "+1": null}, "formation_energy_with_fermi_level_in_mid_gap_eV": -1.46, "growth_for_these_energies": {"favours_the_defect": "most", "chemical_potentials_from_elements_at_0_K_eV": {"O": -3.9}, "in_equilibrium_with": ["solid BaNb₈O₁₄ from the Materials Project", "solid Ba₉Nb₁₀O₃₀ from the Materials Project"]}, "opposite_growth": {"chemical_potentials_from_elements_at_0_K_eV": {"O": -1.1}, "in_equilibrium_with": ["O₂ gas at 1000 K and 1 bar"], "adds_to_formation_energy_eV": 2.8}, "unpaired_electrons": {"+2": 0, "+1": 1}}, "structure": {"cell": {"a": 6.13, "b": 10.47, "c": 3.897}, "sites": [["Ba", "2a", 0, 0, 0], ["Nb", "4h", 0.0447, 0.3483, 0.5], ["O", "4g", 0.0925, 0.3483, 0], ["O", "4h", 0.1136, 0.8048, 0.5], ["O", "4h", 0.1955, 0.5397, 0.5]], "relaxed_in": "r²SCAN", "starting_structure": "a measured one from the Crystallography Open Database"}, "ground_state": {"method": "r²SCAN", "program": "our DFT code", "energy_above_hull_meV_per_atom": 0, "magnetic_order": "none"}, "notes_on_the_results": {"notes": ["Charges from +2 to 0 were calculated, in a supercell of 72 atoms whose images lie 9.9 Å apart. There, at one mean-value k-point, away from Γ, VASP relaxed nine defect structures with PBEsol, and then, with r²SCAN, the best at each charge that the defect held. A relaxation stops, often at its first step in the second functional, once it is predicted to gain under 4 meV more in the first or 8 meV in the second, and that gain is counted. One that runs out of steps may have up to 50 meV left. The size correction (after Kumagai and Oba) uses a static permittivity of 17 to over 200 by axis. Of three sites it is on the one that is lowest at a charge of +2, by 0.15 and 0.18 eV in PBEsol. Its other charges were started only there, and on another site its levels may differ.", "Aligned by the mean electrostatic potential, HSE06's valence-band top lies 0.71 eV below r²SCAN's, and its conduction-band bottom 0.34 eV above r²SCAN's, whose gap is 3.04 eV with the supercell's settings. Unless it is said below, a deep level stays put while those edges move, so its depth changes by that edge's shift.", "The formation energies and levels are from single points in our DFT code with r²SCAN, at the same k-point, on the structures that VASP relaxed: the perfect cell's and the defect's at charges of +2, +1 and 0, and also as the trapped electron distorts it. The elements' energies are our DFT code's too, as the chemical potentials are. The structures, the spins, the orbitals that decide which states count, the band masses and the relaxation that follows a capture are VASP's. So are r²SCAN's own gap and band edges above.", "It isn't known whether the defect can turn negative.", "At a charge of +2, its 2 nearest Nb (at first 1.97 Å away) move about 0.15 Å outwards. At a charge of +1 the defect has the localised electron. 48% of its orbital is on one Nb, with 15% in all on two more Nb nearby. The first Nb's 5 bonds to O, of 1.82 to 2.14 Å, change by between −0.02 and +0.12 Å.", "The following capture's numbers are only for information, and aren't settled, since the energy of one of its two charges isn't. At a charge of +1 the defect can capture a hole from the valence-band top, which frees 3.64 eV. The atoms then move, by 2.6 amu^½ Å in mass-weighted distance, and give 0.82 eV to phonons, so the emission peaks at 2.82 eV. Of that relaxation, 0.34 eV is the correction for the cell's size, mostly for the ions' polarisation beyond it. The motion and its forces are only those within the cell. By the forces that set off that motion, the phonons' mean energy is 68 meV, and so the Huang–Rhys factor is 12. That makes the band 0.55 eV wide at half its height in the cold, and 0.60 eV at 300 K. The two states' parabolas cross 2.4 eV up, which is the classical barrier to capture without light. Any error in HSE06's gap passes into these energies.", "These further numbers aren't settled. A state at a charge of 0 isn't counted, since this method can't put a further, loosely held electron on the same footing as the trapped first one. If it is counted, then by r²SCAN's own states, at +2, +1 and 0, without the trapped one, (+1/0) lies 0.07 eV below the conduction-band bottom. A carrier in a wide orbital is counted from its band edge there, and moves with it from r²SCAN to HSE06. The energy of so spread an electron depends on the cell. At its one k-point, the perfect crystal's lowest empty level lies 0.16 eV above the conduction-band bottom.", "At a charge of +1 the electron is loosely trapped. In our tests such ones came out up to 1.1 eV deeper than in HSE06, so that charge's energy and levels aren't settled. Whether a charge more negative than +1 is stable isn't known, since that turns on an energy that this method can't give.", "These numbers aren't settled, and are only for information. With the Fermi level at the valence-band top, the formation energy came out at −1.90 eV at a charge of +1 and 2.18 eV or less at 0. A bound isn't a run's energy, but that of the next charge with a weakly bound carrier added. A localised carrier's energy is from an orbital of the distorted cell without it, and moves with its band edge from r²SCAN to HSE06. Counted from the valence-band top, the runs put the level (+2/+1) at 3.64 eV.", "O₂ is taken as no richer than at 1000 K and 1 bar, and all else is at 0 K. With the Fermi level less than 2.77 eV above the valence-band top its energy is below zero, so it would form until it had pushed the Fermi level back.", "The remaining notes are on the crystal's structure and ground state.", "The crystal's relaxation began in space group P2_1/c with 18 atoms in the primitive cell, and ended within 0.03 Å of the higher symmetry of space group Pbam."]}, "run_times": {"this_property": ["Our DFT code, r²SCAN single point, 6 runs: from 12 s (18 atoms, 36 k-points) to 36 s (71 atoms, 1 k-point, spin-polarised, charged cell) on 4 vCPUs, summing to 2.1 min.", "Our DFT code, r²SCAN single point (18 atoms, 150 k-points): 9 s on 16 vCPUs (AMD EPYC).", "Our DFT code, HSE06 single point with band energies (18 atoms, 30 k-points, bands at 3 k-points): 81 s on 16 vCPUs (Intel Xeon).", "Our DFT code, r²SCAN single point with band energies, 2 runs (18 atoms, 84 k-points): 15 s (bands at 4 k-points) and 23 s (bands at 14 k-points) on 4 vCPUs.", "Our DFT code, r²SCAN DFPT Γ-point phonons, permittivity and Born charges with their ground state (18 atoms, 36 k-points, 36-point k-mesh for the density and further k-points of its own for the field's response): 37 s on 16 vCPUs (AMD EPYC).", "Our DFT code, r²SCAN DFPT Γ-point phonons with their ground state (18 atoms, 150 k-points): 2.1 min on 16 vCPUs (Intel Xeon).", "pydefect, finite-size charge corrections, 12 runs: 2 to 11 s each on 4 vCPUs, summing to 52 s.", "Its runs, timed or not, include those on the perfect crystal, and any on an element, but not those behind its hull of competing phases."]}}